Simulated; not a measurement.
{"formula": "Gd3ZnO", "space_group": "Pm-3m", "property": "surface energy and work function", "of": {"face": "(1 0 0)", "terminations": ["GdZn, with Gd2O at 2.38 Å beneath it as cut", "Gd2O, with GdZn at 2.38 Å beneath it as cut"]}, "method": {"name": "r²SCAN on a slab", "program": "dft", "known_error": "In our r²SCAN tests on four faces of Fe and Ni, work functions were 0.25 to 1.0 eV too low, and Fe's mean surface energy matched measurement; other magnets' are untested."}, "notes": ["The slab was started in the crystal's magnetic order, and no other was tried at the face.", "The surface stress is rough: in our test on one face of a metal, it went from 0.8 to 1.9 N/m with the mesh and the thickness.", "The moments are sizes, for each element's outermost atoms, however deep those lie. Each is within a sphere whose radius is about 0.4 of its atom's shortest bond, so a change in that bond at the face changes the value by that alone.", "The cut breaks 17.6 Gd–Gd (3.37 Å), 17.6 Gd–Zn (3.40 Å) and 4.4 Gd–O (2.41 Å) bonds per nm², for the two new faces together.", "The slab's two sides differ, so its energy and stress are their means, and any pair of numbers is in the order of the terminations.", "The slab is bare and stoichiometric. A learned potential (PET-OMat, with Tb for Gd) chose its cut and starting positions, from which r²SCAN relaxed it, with its middle held. A reconstruction may have been missed, and no other thickness was tried.", "The remaining notes are on the crystal's structure and ground state.", "r²SCAN can choose the wrong magnetic order in a metal."], "caution": "The crystal's structure or ground state is in some doubt; see the notes after the results.", "values": {"mean_surface_energy_J_per_m2": 0.98, "work_function_eV": [2.63, 2.88], "mean_tensile_surface_stress_averaged_over_directions_N_per_m": 1.0, "outer_atoms_move_out_from_slab_middle_A": [{"Gd": 0.01, "Zn": -0.47}, {"O": 0.05, "Gd": -0.01}], "moment_within_spheres_of_topmost_atoms_μB": [{"Gd": 6.97}, {"Gd": 7.08}], "their_moment_within_spheres_in_the_crystal_μB": [{"Gd": 7.0}, {"Gd": 7.04}]}, "structure": {"cell": {"a": 4.776}, "sites": [["Gd", "3c", 0, 0.5, 0.5], ["Zn", "1a", 0, 0, 0], ["O", "1b", 0.5, 0.5, 0.5]], "relaxed_in": "r²SCAN", "starting_structure": "a calculated one from the Alexandria database", "slab": {"atoms": 20, "thickness_A": 19.2, "surface_cell": {"a": 4.77, "b": 4.77, "gamma": 90.0}}}, "ground_state": {"method": "r²SCAN", "program": "dft", "energy_above_hull_meV_per_atom": 79, "magnetic_order": "antiferromagnetic"}, "notes_on_the_results": {"notes": ["Another cut of this face gives 0.97 J/m², as the mean of its two sides.", "The remaining notes are on the crystal's structure and ground state.", "In its magnetic order, a distortion strains the crystal by up to 0.4% and shifts atoms by up to 0.03 Å, which is averaged out in the structure that is given."]}, "run_times": {"this_property": ["The learned potential PET-OMat, first guess at the structure, which DFT may not use (10 atoms): 9 s on 4 vCPUs (AMD EPYC).", "The learned potential PET-OMat, screening and relaxations of candidate slabs, 3 runs (at most 96 atoms): from 59 s (1 face) to 4.9 min (7 faces) on 16 vCPUs, summing to 7.6 min.", "r²SCAN relaxation in a fixed cell, 3 runs (spin-polarised, cell with vacuum): from 5 s (20 atoms, 64 k-points, 4 steps) to 14 s (40 atoms, 24 k-points, 6 steps) on one H100 GPU, summing to 26 s.", "r²SCAN relaxation in a fixed cell, 2 runs (40 atoms, 24 k-points, spin-polarised, cell with vacuum): 6.2 min (5 steps) and 14 min (6 steps) on 16 vCPUs (Intel Xeon).", "r²SCAN single point, 6 runs (spin-polarised): from 18 s (10 atoms, 1,008 k-points) to 8.1 min (40 atoms, 54 k-points, cell with vacuum) on 16 vCPUs, summing to 23 min.", "r²SCAN single point (20 atoms, 144 k-points, spin-polarised, cell with vacuum): 8.2 min on 4 vCPUs (Intel Xeon Platinum 8488C).", "r²SCAN single point (10 atoms, 1,080 k-points, spin-polarised): 8 s on one H100 GPU.", "Together these used 14 vCPU-hours and 34 s of an H100.", "These runs were for 5 cuts of its faces together."]}}